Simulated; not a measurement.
{"formula": "Sr2TeF2", "space_group": "I4/mmm", "property": "point defect", "of": {"defect": "F on Te's site"}, "method": {"name": "r²SCAN supercell at one k-point, searched from several starting structures in PBEsol, relaxed in VASP, given its energies by single points in our DFT code, corrected for its size, and set against HSE06's band edges", "program": "VASP 6.6.1 for the supercells' structures, with our DFT code for their energies, our DFT code for the band edges and the permittivity, and pydefect 0.10.1 for the correction", "known_error": "This sort of defect wasn't checked systematically, but donors' levels deeper than 0.1 eV were 0.4 eV from measured ones on average, and anion vacancies' 0.6 eV; formation energies were 0.5 eV off for Schottky and Frenkel pairs, nearly all in halides, and a like calculation of neutral oxygen vacancies was 0.8 eV off. All those tests but the oxygen vacancies' had VASP's energies for the supercells, and not our DFT code's. The cells weren't relaxed again in our DFT code, which would usually change the energies only slightly. A capture's relaxation and emission peak are more sensitive to that."}, "notes": ["Charges from +1 to −1 were calculated, in a supercell of 60 atoms whose images lie 11.8 Å apart. There, at one mean-value k-point, away from Γ, VASP relaxed twelve defect structures with PBEsol, and then, with r²SCAN, the best at each charge that the defect held. A relaxation stops, often at its first step in the second functional, once it is predicted to gain under 4 meV more in the first or 8 meV in the second, and that gain is counted. One that runs out of steps may have up to 50 meV left. The size correction (after Kumagai and Oba) uses a static permittivity of 10.7 to 11.8 by axis.", "The remaining notes are on the crystal's structure and ground state.", "The gap in r²SCAN is typically 20 to 30% too narrow, by our tests."], "values": {"host_band_gap_eV": 3.12, "stable_charges": [1, 0, -1], "transition_levels": [{"charges": "+1/0", "above_valence_band_eV": 2.24, "below_conduction_band_eV": 0.88}, {"charges": "0/-1", "above_valence_band_eV": 2.97, "below_conduction_band_eV": 0.15}], "formation_energy_with_fermi_level_at_valence_band_top_eV": {"+1": -1.12, "0": 1.12, "-1": 4.09}, "formation_energy_with_fermi_level_in_mid_gap_eV": 0.44, "growth_for_these_energies": {"favours_the_defect": "most", "chemical_potentials_from_elements_at_0_K_eV": {"F": -6.36, "Te": -4.08}, "in_equilibrium_with": ["the phases into which the crystal would decompose, in its place", "elemental Sr", "solid SrF₂ from the Materials Project", "solid SrTe from the Materials Project"]}, "opposite_growth": {"chemical_potentials_from_elements_at_0_K_eV": {"F": -4.32, "Te": 0.0}, "in_equilibrium_with": ["the phases into which the crystal would decompose, in its place", "elemental Te", "solid SrF₂ from the Materials Project", "solid SrTe from the Materials Project"], "adds_to_formation_energy_eV": 2.04}, "unpaired_electrons": {"+1": 0, "0": 1, "-1": 0}, "capture_of_a_carrier": {"charge_before": 0, "captures": "hole", "zero_phonon_line_eV": 2.24, "relaxation_energy_eV": 0.73, "mean_phonon_energy_meV": 25, "huang_rhys_factor": null, "classical_barrier_to_nonradiative_capture_eV": null, "emission_peak_if_radiative_eV": 1.51, "emission_width_at_300_K_eV": 0.48}}, "structure": {"cell": {"a": 4.161, "c": 13.18}, "sites": [["Sr", "4e", 0, 0, 0.3534], ["Te", "2a", 0, 0, 0], ["F", "4d", 0, 0.5, 0.25]], "relaxed_in": "r²SCAN", "starting_structure": "a calculated one, made by putting other elements into a structure from the Materials Project or the Crystallography Open Database and relaxing it with the learned potential PET-OMat"}, "ground_state": {"method": "r²SCAN", "program": "our DFT code", "energy_above_hull_meV_per_atom": 16, "magnetic_order": "none"}, "notes_on_the_results": {"notes": ["Aligned by the mean electrostatic potential, HSE06's valence-band top lies 0.26 eV below r²SCAN's, and its conduction-band bottom 0.06 eV above r²SCAN's, whose gap is 2.81 eV with the supercell's settings. These values leave out spin–orbit coupling, which narrows the ground state's gap by 0.04 eV. Unless it is said below, a deep level stays put while those edges move, so its depth changes by that edge's shift.", "The formation energies and levels are from single points in our DFT code with r²SCAN, at the same k-point, on the structures that VASP relaxed: the perfect cell's and the defect's at charges of +1, 0 and −1. The elements' energies are our DFT code's too, as the chemical potentials are. The structures, the spins, the orbitals that decide which states count and the relaxation that follows a capture are VASP's. So are r²SCAN's own gap and band edges above.", "At a charge of +1, it has 5 Sr at 2.71 to 3.00 Å, 4 F at 2.74 to 2.83 Å and 4 Te at 4.18 to 4.31 Å, where Te had 8 Sr at 3.52 Å, 8 F at 3.90 Å and 4 Te at 4.16 Å (of which 4 Sr are now 4.74 to 4.87 Å away and 4 F are now 5.30 to 5.37 Å away), and lies 1.7 Å off the site. At a charge of 0, with one unpaired electron, it has 4 F at 2.63 to 2.71 Å, 5 Sr at 2.67 to 2.98 Å and 2 Te at 4.34 Å, where Te had 8 Sr at 3.52 Å, 8 F at 3.90 Å and 4 Te at 4.16 Å (of which 4 Sr are now 4.82 to 4.96 Å away, 2 Te are now 4.49 Å away and 4 F are now 5.62 to 5.68 Å away), and lies 1.9 Å off the site. At a charge of −1, it has 5 Sr at 2.54 to 2.79 Å and 4 F at 2.61 Å, where Te had 8 Sr at 3.52 Å, 8 F at 3.90 Å and 4 Te at 4.16 Å (of which 4 Sr are now 4.93 Å away, 4 Te are now 4.52 to 4.56 Å away and 4 F are now 5.83 Å away), and lies 2.0 Å off the site.", "These energies put the crystal 16 meV per atom above its competing phases of other formulas, which is within the functional's error, so it is taken as level with them, which narrows the chemical potentials' range or fixes them.", "At a charge of 0 the defect can capture a hole from the valence-band top, which frees 2.24 eV. The atoms then move, by 3.8 amu^½ Å in mass-weighted distance, and give 0.73 eV to phonons, so the emission peaks at 1.51 eV. Of that relaxation, 0.31 eV is the correction for the cell's size, mostly for the ions' polarisation beyond it. The motion and its forces are only those within the cell. By the forces that set off that motion, the phonons' mean energy is 25 meV. That makes the band 0.32 eV wide at half its height in the cold, and 0.48 eV at 300 K. The classical barrier to capture and the Huang–Rhys factor are too sensitive to the small forces that were left on the initial structure to be given. Any error in HSE06's gap passes into these energies. Stiff modes rule the phonons' mean energy, so a Huang–Rhys factor made from it would be a lower bound. In our tests in GaN, this method's emission peaks were 0.15 to 0.9 eV too low.", "F₂ is taken as no richer than at 1000 K and 1 bar, and all else is at 0 K. With the Fermi level less than 1.12 eV above the valence-band top its energy is below zero, so it would form until it had pushed the Fermi level back.", "At a charge of −1 it has moved so far that it is really an interstitial beside a vacancy. Only the nearest neighbours are listed, so longer bonds may be left out. HSE06 often makes so wide a gap too narrow, by a few tenths of an eV or, in the widest, by over 2 eV, so levels may lie further from one edge or both than is given, and one just inside the true gap may be missed. The edges' error also passes into the formation energies of charged states, and of those with a shallow or localised carrier."]}, "run_times": {"this_property": ["Our DFT code, r²SCAN single point (5 atoms, 72 k-points): 5 s on 4 vCPUs (Intel Xeon).", "Our DFT code, HSE06 single point (5 atoms, 72 k-points): 7 s on 16 vCPUs (AMD EPYC).", "Our DFT code, r²SCAN single point with band energies (5 atoms, 147 k-points, bands at 4 k-points): 6 s on 4 vCPUs (Intel Xeon).", "Our DFT code, r²SCAN DFPT Γ-point phonons, permittivity and Born charges with their ground state (5 atoms, 72 k-points, 243-point k-mesh for the density and further k-points of its own for the field's response): 68 s on 4 vCPUs (Intel Xeon).", "pydefect, finite-size charge corrections, 12 runs: 2 to 3 s each on 4 vCPUs (AMD EPYC), summing to 31 s.", "Our DFT code, r²SCAN single point, 4 runs (60 atoms, 1 k-point): from 22 s (charged cell) to 46 s (spin-polarised) on 4 vCPUs (Intel Xeon), summing to 2.0 min.", "Its runs, timed or not, include those on the perfect crystal, and any on an element, but not those behind its hull of competing phases."]}}